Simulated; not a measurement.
{"step": "RuO(tmm)* → Ru(tmm)* + O*", "abbreviations": {"tmm": "trimethylenemethane, C4H6"}, "face": "Ru(10-15)", "about": "Part of a network of reactions for the thermal atomic layer deposition of Ru on itself. The slab was cut from the crystal at rev-vdW-DF2's lattice (a = 2.711, c = 4.276 Å), and is 7.2 Å thick, with its lowest 50% of atoms held. It has narrow (0001) terraces, between steps of both close-packed sorts. In rev-vdW-DF2's tests of this slab with Cl, CO and an adatom, a finer k-mesh than the energies' moved an energy of adsorption by up to 0.01 eV (0.6%), a wider cell (where the site was the same) by 0.01 eV (0.6%), and more held layers by 0.13 eV (7.0%), where the percentages are of those energies' mean size.", "method": "Plane-wave PAW DFT in our DFT code. rev-vdW-DF2 made the structures and vibrations, from starts that learned potentials proposed, and r²SCAN+rVV10, optB88-vdW and RPBE are single points on those structures. optB88-vdW is close kin to rev-vdW-DF2, so their agreement shows little, and RPBE has no dispersion, so it binds large fragments too weakly. A star marks what is adsorbed. Each fragment is alone in its cell on a clean face, where a film that grows is crowded and rough. Energies are electronic, with no zero-point energy unless they say so. The slab is Ru80, with its lowest 40 atoms held, in a cell of 1.35 nm² by 22.5 Å, with a dipole correction. Its k-mesh is 2×2 shifted for structures and 3×3 for energies, which are extrapolated from a Gaussian smearing of 0.2 eV. Each energy had a search for lower electronic states. rev-vdW-DF2's also tested for a magnet, and the other methods have spin only where it found one. Wavenumbers are with the slab held still, so by the reduced mass the stretch of a bond to one of its atoms is too low, by up to about half where that atom is much the lighter. Reactants and products are each at their lowest found, and apart, from runs that aren't among those timed here. Atoms count as bonded within 1.22 times the sum of their covalent radii plus 0.1 Å, and hollows of different stacking aren't told apart.", "search": "The learned potential PET-MAD began 18 scans and 40 guesses with the bonds half made, and refined the lowest, which it also tried at 24 other places. Another learned potential climbed from 32 copies of the lowest tops. DFT tried 3 of the lowest paths, and a lower one may exist. Moves between sites and conformers are taken to be faster than the step. One calculator jumped between all these structures, which is the likely cause of any warning on its trajectory's energy.", "known_errors": ["Against 15 barriers of small molecules on Ru, Rh, Ir and NiAl, derived from measurements (three are those of functionals that match molecular beams, one of them RPBE), the mean absolute error was 0.41 eV (46% of the mean size) in rev-vdW-DF2, 0.50 (55%) in r²SCAN+rVV10, 0.35 (39%) in optB88-vdW and 0.16 (18%) in RPBE. On average rev-vdW-DF2 put the 7 from the gas 0.56 eV (77%) too low, the 5 splittings on the surface 0.29 eV (31%) too low and the 3 recombinations 0.28 eV (22%) too high. In rev-vdW-DF2, 29 differences between them of over 0.2 eV (0.87 on average) were 58% off, and 86% had the right sign. So rev-vdW-DF2 missed our pass mark (0.2 eV and 25%, with differences under 50% off and 85% right in sign). RPBE met it. Trends between faces are barely tested. No measured case had a halogen, a precursor or a large ligand, or was on Mo or a silicide.", "In all 26 whole reactions that were checked against tabulated enthalpies (of metal halides, carbonyls and RuO₄), all four methods put the way from the gaseous precursor to the film too far uphill, by a mean 1.6 to 1.9 eV a molecule (47% to 57% of the mean size). Their spread doesn't show this error, and how it's shared among the steps is unknown.", "A random 162 steps were searched again on PET-MAD alone, about three times as hard and from another seed. In rev-vdW-DF2 its top was over 0.1 eV lower (about 14% of a typical barrier) in 24, and that much higher in 11. Only 10 of the lower ones were converged saddles that lead to the products, and those were at most 0.5 eV lower.", "As a test of the program alone, VASP made r²SCAN+rVV10 single points on the same structures for 1099 steps of smaller fragments without spin. Its barriers differed from our DFT code's by a mean 0.004 eV (0.6% of their mean size), and by at most 0.03."], "outcome": "The top is a saddle that was converged on DFT's forces, with a negative curvature along its mode. DFT relaxations from its two sides gave the structures before and after it. Those could stop at 0.05 eV/Å, so either may be a shelf and no true minimum.", "top_above_the_reactants_eV": {"rev-vdW-DF2": 0.78, "r²SCAN+rVV10": 0.86, "optB88-vdW": 0.7, "RPBE": 0.71, "range": "0.16 eV, 21% of their mean size (0.16 eV without RPBE)"}, "reaction_energy_eV": {"rev-vdW-DF2": -0.03, "r²SCAN+rVV10": -0.01, "optB88-vdW": -0.08, "RPBE": -0.18, "range": "0.17 eV, of values near zero (0.07 eV without RPBE)", "signs": "too near zero to tell"}, "rates": {"about": "By transition-state theory, at kT/h over the highest in free energy of the top and the two sides, with no tunnelling, diffusion or count of equivalent paths. Where two fragments meet, a constant is per site, and is to be multiplied by both coverages. The adsorbate's atoms vibrate harmonically on a rigid slab, with imaginary modes and those under 50 cm⁻¹ raised to that, which understates the entropy of what is loosely bound.", "°C": [200, 300, 400], "forward": {"rev-vdW-DF2_zero_point_change_to_the_top_eV": -0.03, "rev-vdW-DF2_prefactor_over_the_top_at_300_°C_per_s": "8.3e+12", "log10_rate_constant_per_s": {"rev-vdW-DF2": [4.9, 6.3, 7.3], "r²SCAN+rVV10": [4.1, 5.7, 6.8], "optB88-vdW": [5.8, 7.0, 7.9], "RPBE": [5.7, 7.0, 7.9], "range": [1.7, 1.3, 1.1], "range_without_RPBE": [1.7, 1.3, 1.1]}}, "backward": {"rev-vdW-DF2_zero_point_change_to_the_top_eV": -0.01, "rev-vdW-DF2_prefactor_over_the_top_at_300_°C_per_s": "2.2e+12", "log10_rate_constant_per_s": {"rev-vdW-DF2": [3.8, 5.3, 6.4], "r²SCAN+rVV10": [3.2, 4.8, 5.9], "optB88-vdW": [4.1, 5.6, 6.6], "RPBE": [3.0, 4.6, 5.8], "range": [1.1, 1.0, 0.8], "range_without_RPBE": [0.9, 0.8, 0.7]}}}, "in_rev-vdW-DF2": {"apart": {"RuO(tmm)*": "Ru to 5 Ru; C to 1 Ru (×3); O to 2 Ru", "Ru(tmm)*": "Ru to 5 Ru; C to 1 Ru (×3)", "O*": "O to 2 Ru"}, "along_the_path": {"before": {"eV_against_the_top_on_the_structures_mesh": -0.74, "parting_Ru1–O12_Å": 2.01, "bonded": "Ru to 5 Ru; C to 1 Ru (×3); O to 2 Ru"}, "top": {"eV_against_the_top_on_the_structures_mesh": 0.0, "parting_Ru1–O12_Å": 2.85, "bonded": "Ru to 5 Ru; C to 1 Ru (×2); O to 2 Ru"}, "after": {"eV_against_the_top_on_the_structures_mesh": -0.27, "parting_Ru1–O12_Å": 3.22, "bonded": "Ru to 5 Ru; C to 1 Ru (×2); O to 3 Ru"}}, "at_the_top": {"bonds_to_the_slab_Å": {"Ru1–Ru(s)": [2.5, 2.5, 2.57, 2.64, 2.65], "C2–Ru(s)": [2.14], "C9–Ru(s)": [2.14], "O12–Ru(s)": [1.96, 1.96]}, "own_bonds_Å": {"C2–C5": 1.45, "Ru1–C6": 2.12, "C5–C6": 1.48, "C5–C9": 1.45}, "bader_charge_e": -1.13, "bader_charges_e": {"Ru1": 0.17, "C2": -0.17, "C5": -0.04, "C6": -0.22, "C9": -0.17, "O12": -0.85}, "work_function_eV": {"clean": 4.87, "with_it": 4.58}, "d_band_centre_of_the_bonded_atoms_when_clean_eV": -1.42, "largest_move_of_a_slab_atom_Å": 0.12, "wavenumbers_cm-1": "187i 91 114 118 155 156 189 296 353 360 388 450 453 509 573 575 628 675 829 864 873 974 993 1013 1036 1258 1301 1367 1404 1419 2864 2937 2938 2945 3040 3041", "structure_Å": "Ru1 0.00 0.00 0.58; C2 -3.81 0.85 2.06; H3 -4.79 0.69 2.54; H4 -3.32 1.78 2.37; C5 -2.95 -0.32 2.01; C6 -1.49 -0.16 2.08; H7 -1.21 0.79 2.58; H8 -1.01 -1.03 2.58; C9 -3.54 -1.64 2.06; H10 -4.53 -1.69 2.54; H11 -2.86 -2.44 2.37; O12 2.77 0.30 1.17; Ru(s) -0.16 1.42 -1.47; Ru(s) 0.15 -1.42 -1.47; Ru(s) -2.22 -0.24 -0.70; Ru(s) 2.00 1.60 -0.08; Ru(s) 2.30 -1.14 -0.08; Ru(s) -4.49 0.89 0.03; Ru(s) -4.20 -1.84 0.03"}}, "run_times": ["a search for a fragment's poses with the learned potential PET-MAD (92 atoms): 608 s on 16 vCPUs (AMD EPYC).", "a search for a step's saddles with the learned potential PET-MAD (92 atoms): 786 s on 16 vCPUs (Intel Xeon).", "rev-vdW-DF2 search for a saddle and its ends in our DFT code, with the learned potential PET-MAD choosing the steps (92 atoms): 3,806 s on 16 vCPUs (Intel Xeon).", "rev-vdW-DF2 relaxation of a slab in our DFT code (80 atoms): 45 s on 16 vCPUs (AMD EPYC).", "rev-vdW-DF2 single point on a slab in our DFT code, with a search for lower electronic states, 3 runs (80 to 92 atoms): 29 to 410 s each on 16 vCPUs (AMD EPYC).", "r²SCAN+rVV10 single point on a slab in our DFT code, with a search for lower electronic states, 2 runs (80 to 92 atoms): 156 to 228 s each on 16 vCPUs (AMD EPYC).", "optB88-vdW single point on a slab in our DFT code, with a search for lower electronic states, 2 runs (80 to 92 atoms): 54 to 110 s each on 16 vCPUs (AMD EPYC).", "RPBE single point on a slab in our DFT code, with a search for lower electronic states, 2 runs (80 to 92 atoms): 37 to 141 s each on 16 vCPUs (AMD EPYC, Intel Xeon).", "searches for saddles and their ends with a learned potential, and not DFT (92 atoms): 39 s on one shared H100.", "rev-vdW-DF2 force constants of an adsorbate by finite differences in our DFT code, 2 runs (92 atoms): 1,079 to 1,975 s each on 16 vCPUs (Intel Xeon)."]}